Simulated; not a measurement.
{"formula": "YAu2Zn5", "space_group": "Immm", "property": "relaxed structure and formation energy", "method": {"name": "r²SCAN", "program": "our DFT code", "known_error": "On alloys and other crystals with few anions or none in our tests, it missed measured formation enthalpies by 0.05 eV per atom and volumes by 1.5% on average. Its competing phases and elements may have used any of our builds. Put on one zero, their energies agreed within 0.13 meV per atom in nine of ten, but about one magnetic run in fifty ended in another state."}, "notes": ["A learned potential took the relaxation's first steps, and DFT finished it. No distortion of lower symmetry was looked for, except any that an order of spins or orbitals brings, so the crystal may be unstable against one.", "The values with spin–orbit coupling rest on a further run, with no atom moved. All the others leave it out. In our tests on six compounds, our DFT code and VASP differed by 0.01 eV per atom on average in the coupling's effect on the formation energy.", "The hull is built from a list of measured and predicted phases of these elements, in the same method. Most of those were relaxed by a learned potential and then loosely by DFT, which in a few left the potential's cell as it was.", "In our tests the cohesive energies of 22 transition metals missed by 0.4 eV per atom on average, and a compound carries its elements' errors in proportion.", "The states at the Fermi level are averaged over about 0.1 eV.", "A label such as Zn1 counts that element's sites, in the structure's order.", "The formation energy is relative to hcp Y (ferromagnetic in r²SCAN, unlike the real metal; the moments lower that metal by about 40 meV per Y atom), fcc Au and hcp Zn.", "Our list of phases has no other structure of this formula, so none was compared."], "structure": {"cell": {"a": 3.687, "b": 7.508, "c": 10.159}, "sites": [["Y", "2a", 0, 0, 0], ["Au", "4j", 0.5, 0, 0.24], ["Zn", "2d", 0.5, 0, 0.5], ["Zn", "8l", 0, 0.1917, 0.3696]], "relaxed_in": "r²SCAN", "before_relaxation": {"source": "a calculated one from the Alexandria database", "space_group": "Immm", "cell": {"a": 3.623, "b": 7.758, "c": 10.322}, "sites": [["Y", "2a", 0, 0, 0], ["Au", "4j", 0.5, 0, 0.2403], ["Zn", "2d", 0.5, 0, 0.5], ["Zn", "8l", 0, 0.1978, 0.3702]]}}, "values": {"formation_energy_eV_per_atom": -0.392, "energy_above_hull_meV_per_atom": 33, "cohesive_energy_eV_per_atom": 2.68, "band_gap_eV": 0.0, "states_at_fermi_level_per_eV_per_atom": 0.34, "unenhanced_sommerfeld_coefficient_mJ_per_K2_per_mol_of_atoms": 0.81, "density_g_per_cm3": 9.56, "volume_Å3_per_atom": 17.58, "magnetic_order": "none", "formation_energy_with_spin_orbit_eV_per_atom": -0.406, "band_gap_with_spin_orbit_eV": 0.0, "states_at_fermi_level_with_spin_orbit_per_eV_per_atom": 0.34, "dimensions_of_bonding": 3, "is_polar": false, "nearest_neighbours_Å": {"Au–Zn": 2.57, "Y–Au": 3.06}, "neighbours": {"Y": "4 Au at 3.06 Å, 8 Zn at 3.24 Å and 2 Y at 3.69 Å", "Au": "7 Zn (2 at 2.57, 1 at 2.64 and 4 at 2.68 Å) and 2 Y at 3.06 Å", "Zn1": "2 Au at 2.64 Å and 8 Zn at 2.69 Å", "Zn2": "3 Au (1 at 2.57 and 2 at 2.68 Å), 6 Zn at 2.65 to 3.17 Å and 2 Y at 3.24 Å"}, "shortest_distances_of_other_pairs_Å": {"Au–Au": 3.69}, "lowest_mixture_of_other_formulas": [{"formula": "YAu2Zn3", "space_group": "P6/mmm", "share_of_atoms": 0.5, "formation_energy_eV_per_atom": -0.538, "structure_is_from": "OQMD"}, {"formula": "YAu2Zn9", "space_group": "I4_1/amd", "share_of_atoms": 0.5, "formation_energy_eV_per_atom": -0.311, "structure_is_from": "Alexandria"}], "energy_above_that_mixture_meV_per_atom": 33}, "notes_on_the_results": {"notes": ["No lower state came from starting with parallel spins."]}, "run_times": {"relaxation_and_ground_state": ["The learned potential PET-MAD, first guess at the structure, which DFT may not use (8 atoms): 11 s on 4 vCPUs (AMD EPYC).", "Our DFT code, r²SCAN single point, 5 runs (8 atoms): from 9 s (72 k-points, spin-polarised) to 21 s (675 k-points) on 4 vCPUs (Intel Xeon), summing to 71 s.", "Our DFT code, r²SCAN relaxation, 2 runs (8 atoms): 8 s (288 k-points, 5 steps) and 23 s (675 k-points, 7 steps) on 16 vCPUs (Intel Xeon).", "Our DFT code, r²SCAN single point with band energies (8 atoms, 384 k-points, bands at 286 k-points): 11 s on 16 vCPUs (Intel Xeon).", "Our DFT code, r²SCAN single point with density of states (8 atoms, 135 k-points, 1,080-point k-mesh for the density of states): 17 s on 4 vCPUs (Intel Xeon).", "Our DFT code, r²SCAN+SOC single point with density of states (8 atoms, 135 k-points, 1,080-point k-mesh for the density of states): 14 s on 16 vCPUs (AMD EPYC).", "Together these used 22 vCPU-minutes."]}}